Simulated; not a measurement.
{"material": "PbI₂ on PtSe₂", "family": "stacked monolayers of unlike semiconductors", "design": {"first": "PtSe2", "second": "PbI2"}, "what": "The band offsets of one monolayer on another. The barrier for an electron is the second sheet's conduction edge less the first's, and for a hole the first's valence edge less the second's. Where a sheet's two faces are of different elements, the one named last faces the other sheet. A polar sheet's free structure may be given either way up. No sheet's stability was tested. Structures are Cartesian, in Å.", "method": "The programs are VASP 6.6.1 (our patched build r9) and our DFT code, both without spin polarisation. Each free sheet is relaxed in r²SCAN+rVV10 in VASP, within its structure type, after a rough relaxation in PBEsol. Its band edges against the vacuum are from HSE06 in VASP, plus a shift by spin–orbit coupling. Its r²SCAN edges, which are given for comparison, are also VASP's, without the coupling. For PtSe₂, the spin–orbit shift is from r²SCAN in VASP. For PbI₂, the spin–orbit shift is the difference between HSE06's bands with and without the coupling, in our DFT code. That sheet's bands are then interpolated onto a finer k-mesh, with the help of r²SCAN's bands with the coupling, also from our DFT code. A slightly strained common cell gives the spacing, the binding and the dipole that joining makes, which is added to the offsets. The stack is relaxed in r²SCAN+rVV10 in VASP, with no dipole correction, and then in our DFT code, with a dipole correction, to forces of 0.03 eV/Å. Its binding and dipole are from single points in r²SCAN+rVV10 in our DFT code, with a dipole correction and without spin–orbit coupling. The common cell stands for a twisted or incommensurate stack, on which the spacing and binding depend. The sheets' mixing of states and screening of each other are left out, as are excitons, and an alloy is one ordered cell. The check against measurements used only VASP, with spin–orbit shifts from r²SCAN, so the steps in our DFT code are untested against measurement.", "check_against_measurements": {"summary": "No barrier for electrons was scored against a measurement in this family. Five between dichalcogenides of Mo, W or Pt were missed by 0.07 eV on average (Baranowski 2017, Li 2021, Catanzaro 2023, Zhao 2024, Zhang 2025). The one that was found for another sheet, from MoS₂ into BN, is converted from two measurements for holes that disagree (Xing 2020, Huberich 2026), and the calculation is 1.3 eV under their mean. The barrier for holes failed its check, mostly through doubtful measurements that it missed by up to 2.8 eV, as from WSe₂ into SnS₂ (Zribi 2019). It was 0.4 to 0.5 eV too small into BN from three dichalcogenides (Ulstrup 2019, Sushko 2020, Magorrian 2022), and 0.4 too large from MoSe₂ into PbI₂ (Xiao 2020). From WS₂ into GaS it is 0.97 eV, against 0.58 for stoichiometric GaS and 0.92 for a sulphur-poor film (Lu 2021). The least change below is a guess from those misses. No binding energy was checked.", "properties": {"barrier for electrons": {"bar": "unchecked", "least_change_taken_as_resolved": "0.6 eV"}}, "failed": {"barrier for holes": "an error in a change of 1.12 eV, against a bar of 0.35 and 1.07 for predicting no change, mostly through three doubtful measurements among nine"}}, "caution": "Some of these results are doubtful; see the notes after them.", "first": {"name": "PtSe2", "formula": "PtSe2", "structure_type": "octahedra, like CdI₂", "edges_against_the_facing_vacuum_eV": {"r2SCAN": {"valence": -5.928, "conduction": -4.34}, "HSE06": {"valence": -6.099, "conduction": -4.167}, "HSE06_with_spin_orbit_shift": {"valence": -5.895, "conduction": -4.154}}, "edges_in_this_cell's_zone": ["Γ", "0.49 Å⁻¹ from Γ"], "gap_eV": 1.741, "least_direct_gap_eV": 2.075, "vacuum_rise_from_far_to_facing_side_eV": 0.0, "before_relaxing": {"symbols": ["Se", "Pt", "Se"], "cell": [[3.6608, 0.0, 0.0], [-1.8304, 3.170346, 0.0], [0.0, 0.0, 16.888908]], "positions": [[-0.0, 2.113564, 7.0], [0.0, 0.0, 8.444454], [1.8304, 1.056782, 9.888908]]}, "relaxed": {"symbols": ["Se", "Pt", "Se"], "cell": [[3.688999, 0.0, 0.0], [-1.844499, 3.194767, 0.0], [0.0, 0.0, 16.65252]], "positions": [[-0.0, 2.129845, 7.0], [-0.0, 0.0, 8.32626], [1.844499, 1.064922, 9.65252]]}}, "second": {"name": "PbI2", "formula": "PbI2", "structure_type": "octahedra, like CdI₂", "edges_against_the_facing_vacuum_eV": {"r2SCAN": {"valence": -6.648, "conduction": -3.652}, "HSE06": {"valence": -6.923, "conduction": -3.611}, "HSE06_with_spin_orbit_shift": {"valence": -6.747, "conduction": -4.297}}, "edges_in_this_cell's_zone": ["0.29 Å⁻¹ from Γ", "Γ"], "gap_eV": 2.45, "least_direct_gap_eV": 2.702, "vacuum_rise_from_far_to_facing_side_eV": 0.0, "before_relaxing": {"symbols": ["I", "Pb", "I"], "cell": [[4.4902, 0.0, 0.0], [-2.2451, 3.888627, 0.0], [0.0, 0.0, 17.543427]], "positions": [[0.0, 2.592418, 7.0], [0.0, 0.0, 8.771713], [2.2451, 1.296209, 10.543427]]}, "relaxed": {"symbols": ["I", "Pb", "I"], "cell": [[4.564774, 0.0, 0.0], [-2.282387, 3.95321, 0.0], [0.0, 0.0, 17.767776]], "positions": [[-0.0, 2.635473, 7.0], [-0.0, 0.0, 8.883888], [2.282387, 1.317737, 10.767776]]}}, "alignment": "type II, with electrons in PbI₂ and holes in PtSe₂, 1.48 eV apart", "barriers_from_first_into_second_eV": {"electron": -0.256, "hole": 0.965}, "stack": {"principal_strains": [[0.0149, 0.0149], [-0.0143, -0.0143]], "spacing_A": 3.539, "rigid_binding_meV_per_A2": 11.34, "rise_of_second_sheet_by_the_dipole_eV": -0.113, "before_relaxing": {"symbols": ["Se", "Pt", "Se", "Se", "Pt", "Se", "Se", "Pt", "Se", "Se", "Pt", "Se", "Se", "Pt", "Se", "Se", "Pt", "Se", "Se", "Pt", "Se", "Se", "Pt", "Se", "Se", "Pt", "Se", "Se", "Pt", "Se", "Se", "Pt", "Se", "Se", "Pt", "Se", "Se", "Pt", "Se", "I", "Pb", "I", "I", "Pb", "I", "I", "Pb", "I", "I", "Pb", "I", "I", "Pb", "I", "I", "Pb", "I", "I", "Pb", "I", "I", "Pb", "I", "I", "Pb", "I"], "cell": [[13.499031, 0.0, 0.0], [-6.749516, 11.690505, 0.0], [0.0, 0.0, 23.894296]], "positions": [[-1.55758, 9.292453, 7.0], [-3.115161, 10.791236, 8.32626], [-3.634354, 8.69294, 9.65252], [2.076775, 8.393183, 7.0], [0.519194, 9.891966, 8.32626], [0.0, 7.793671, 9.65252], [5.711129, 7.493914, 7.0], [4.153548, 8.992696, 8.32626], [3.634355, 6.894401, 9.65252], [9.345484, 6.594644, 7.0], [7.787903, 8.093427, 8.32626], [7.268709, 5.995132, 9.65252], [-0.519193, 5.695374, 7.0], [-2.076774, 7.194157, 8.32626], [-2.595967, 5.095862, 9.65252], [3.115162, 4.796105, 7.0], [1.557581, 6.294887, 8.32626], [1.038387, 4.196592, 9.65252], [6.749516, 3.896835, 7.0], [5.191935, 5.395618, 8.32626], [4.672742, 3.297323, 9.65252], [10.383871, 2.997565, 7.0], [8.82629, 4.496348, 8.32626], [8.307096, 2.398053, 9.65252], [0.519194, 2.098296, 7.0], [-1.038387, 3.597079, 8.32626], [11.941451, 1.498783, 9.65252], [4.153549, 1.199026, 7.0], [2.595968, 2.697809, 8.32626], [2.076774, 0.599514, 9.65252], [7.787903, 0.299757, 7.0], [6.230322, 1.798539, 8.32626], [-1.038387, 11.390749, 9.65252], [4.672742, 11.090992, 7.0], [9.864677, 0.89927, 8.32626], [2.595968, 10.49148, 9.65252], [-5.191935, 10.191722, 7.0], [0.0, 0.0, 8.32626], [6.230322, 9.59221, 9.65252], [-1.939839, 6.664725, 16.894296], [-4.189677, 7.96367, 15.010408], [9.309355, 5.36578, 13.12652], [2.559838, 6.664725, 16.894296], [0.31, 7.96367, 15.010408], [0.31, 5.36578, 13.12652], [7.059515, 6.664725, 16.894296], [4.809677, 7.96367, 15.010408], [4.809677, 5.36578, 13.12652], [0.31, 2.76789, 16.894296], [-1.939839, 4.066835, 15.010408], [11.559193, 1.468945, 13.12652], [4.809677, 2.76789, 16.894296], [2.559839, 4.066835, 15.010408], [2.559839, 1.468945, 13.12652], [9.309354, 2.76789, 16.894296], [7.059516, 4.066835, 15.010408], [7.059516, 1.468945, 13.12652], [-4.189677, 10.56156, 16.894296], [0.31, 0.17, 15.010408], [7.059516, 9.262615, 13.12652], [0.31, 10.56156, 16.894296], [4.809677, 0.17, 15.010408], [-1.939838, 9.262615, 13.12652], [4.809677, 10.56156, 16.894296], [9.309354, 0.17, 15.010408], [2.559839, 9.262615, 13.12652]]}, "relaxed": {"symbols": ["Se", "Pt", "Se", "Se", "Pt", "Se", "Se", "Pt", "Se", "Se", "Pt", "Se", "Se", "Pt", "Se", "Se", "Pt", "Se", "Se", "Pt", "Se", "Se", "Pt", "Se", "Se", "Pt", "Se", "Se", "Pt", "Se", "Se", "Pt", "Se", "Se", "Pt", "Se", "Se", "Pt", "Se", "I", "Pb", "I", "I", "Pb", "I", "I", "Pb", "I", "I", "Pb", "I", "I", "Pb", "I", "I", "Pb", "I", "I", "Pb", "I", "I", "Pb", "I", "I", "Pb", "I"], "cell": [[13.499031, 0.0, 0.0], [-6.749516, 11.690505, 0.0], [0.0, 0.0, 24.046876]], "positions": [[-1.60023, 9.137235, 7.064751], [-3.152749, 10.636505, 8.353423], [-3.684942, 8.541074, 9.654851], [2.017433, 8.235413, 7.039509], [0.47766, 9.748253, 8.339736], [-0.029983, 7.657335, 9.655667], [5.675091, 7.327108, 7.043059], [4.109078, 8.845669, 8.304091], [3.592939, 6.768037, 9.639711], [9.318578, 6.451132, 7.061271], [7.749599, 7.940674, 8.34217], [7.233923, 5.84713, 9.652332], [-0.553039, 5.563708, 7.055593], [-2.11112, 7.046314, 8.366237], [-2.615263, 4.92805, 9.636455], [3.080396, 4.647765, 7.067671], [1.51836, 6.148577, 8.357163], [0.999762, 4.032573, 9.636964], [6.709, 3.756348, 7.063571], [5.153676, 5.247926, 8.364688], [4.636076, 3.144787, 9.662366], [10.348694, 2.875091, 7.013584], [8.796558, 4.351842, 8.343712], [8.298468, 2.2451, 9.614251], [0.503673, 1.957265, 7.017072], [-1.067392, 3.448641, 8.314721], [11.908875, 1.334612, 9.563994], [4.122989, 1.045352, 7.061484], [2.561642, 2.543803, 8.349062], [2.015, 0.434613, 9.618352], [7.727518, 0.15484, 7.027835], [6.195528, 1.652562, 8.352784], [-1.071774, 11.249219, 9.648537], [4.632207, 10.933773, 6.984103], [9.829864, 0.756014, 8.280542], [2.569783, 10.368162, 9.586451], [-5.208426, 10.022642, 7.031065], [-0.036191, -0.155587, 8.284173], [6.171462, 9.454065, 9.590014], [-1.876105, 6.884393, 17.042858], [-4.117094, 8.174201, 15.099463], [9.35065, 5.594453, 13.152015], [2.636775, 6.894415, 16.996847], [0.355729, 8.171845, 15.098229], [0.33534, 5.601368, 13.15154], [7.132395, 6.842097, 16.99753], [4.891358, 8.161951, 15.082827], [4.888299, 5.5737, 13.130608], [0.375442, 3.015467, 16.993694], [-1.899003, 4.306238, 15.102327], [11.579345, 1.70644, 13.221956], [4.847424, 2.984076, 16.970736], [2.614832, 4.304781, 15.052916], [2.609176, 1.723306, 13.152849], [9.353796, 2.968474, 16.996786], [7.110648, 4.267141, 15.054821], [7.078006, 1.642263, 13.157526], [-4.154266, 10.774873, 17.014729], [0.371403, 0.404597, 15.100919], [7.171351, 9.496022, 13.19167], [0.328848, 10.781153, 17.010599], [4.842696, 0.375691, 15.070064], [-1.878406, 9.459571, 13.146833], [4.867299, 10.769643, 16.990469], [9.340733, 0.367018, 15.102664], [2.625605, 9.426867, 13.194704]]}}, "notes_on_the_results": {"warnings": ["One barrier is too near zero for this method to settle the type of alignment."]}, "run_times": ["HSE06 bands of a free sheet in our DFT code, on 12×12 k-points (3 atoms): 80 s on 16 vCPUs (Intel Xeon).", "HSE06 bands of a free sheet with spin–orbit coupling in our DFT code, on 12×12 k-points (3 atoms): 552 s on 16 vCPUs (Intel Xeon).", "r²SCAN bands of a free sheet with spin–orbit coupling in our DFT code, on 24×24 k-points (3 atoms): 36 s on 16 vCPUs (Intel Xeon).", "relaxation in r²SCAN+rVV10, in our DFT code (66 atoms): 291 s on 16 vCPUs (Intel Xeon).", "single point in r²SCAN+rVV10, in our DFT code, 2 runs (39 to 66 atoms): 29 to 99 s each on 16 vCPUs (AMD EPYC, Intel Xeon).", "single point in r²SCAN+rVV10, in our DFT code (27 atoms): 38 s on 8 vCPUs (AMD EPYC)."]}